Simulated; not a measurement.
{"material": "amorphous Lu₀.₈Sc₀.₂O₁.₅ on GaN", "family": "amorphous insulators on GaN and silicon carbide", "design": {"channel": "GaN", "host": "Lu", "guest": "Sc", "share": 0.2, "nitrogen": 0}, "what": "one periodic stack of partly crystallised Lu₀.₈Sc₀.₂O₁.₅ and GaN(0001), with two interfaces", "formula": "Ga120Lu32Sc8H18N120O69", "method": "Quenched from the melt with the learned potential PET-MAD, and partly relaxed in r²SCAN with the channel's inner planes held. The barriers use this stack's line-up, HSE06 edges for the channel, and dielectric-dependent PBE0 edges for the vibrating glass. The channel is two mirrored halves, whose backs are capped with hydrogen and face each other across a gap.", "check_against_measurements": {"summary": "Barriers for holes were compared with 18 photoemission values from three groups, mostly of simple oxides on GaN. A change of insulator within one group's values was 0.63 eV off, against 1.03 eV for predicting no change, but among the metal oxides alone it was hardly better than predicting no change. Barriers for electrons failed the same check (1.6 eV off, no better than no change), and oxynitrides, the interface's own dipole and the other properties are unchecked.", "properties": {"barrier for holes": {"bar": "missed, with an error in a change of 0.63 eV, where 0.5 was allowed and predicting no change gives 1.03", "least_change_taken_as_resolved": "0.65 eV"}}, "failed": {"barrier for electrons": "an error in a change of 1.63 eV, against a bar of 0.50 and 1.60 for predicting no change"}}, "known_limit": "Against 12 measured cases on GaN and SiC, ten of this method's conduction edges were within about 0.8 eV, as often high as low. MgO's was about 3 eV too low, and that of an oxide of Al and Ti 1.5 eV too high. So a change in the barrier for electrons between insulators was no better than predicting none.", "caveats": ["By our own rule, a cell is partly crystallised if its cations' strongest Bragg peak is over half a perfect crystal's. Glassy ones have 0.15 to 0.4 of it, and some lie between.", "The hybrid's gaps of these glasses can miss those of real films by about 2 eV either way. Silica's is 9.9 eV against a measured 8.9 (Afanas'ev and Stesmans, 2000), and MgO's barriers on GaN are 2.3 eV for holes and 0.1 for electrons, against a measured 1.2 and 2.8 (Supardan and colleagues, 2019)."], "quench_ps": 13.8, "partly_crystallised": true, "strongest_bragg_peak_of_the_cations": 0.54, "barriers_ev": {"electrons": 1.03, "holes": 1.578}, "r2scan_gap_at_one_k_point_ev": 2.39, "largest_force_left_ev_angstrom": 0.109, "structure_from_learned_potential": {"lattice_angstrom": [[9.567, 5.524, 0.0], [-9.567, 5.524, 0.0], [0.0, 0.0, 45.031]], "sites_fractional": [["Ga", 0.9965, 0.4982, 0.6221], ["Ga", 0.1607, 0.8297, 0.6228], ["Ga", 0.9995, 0.0001, 0.6211], ["Ga", 0.1645, 0.3331, 0.6233], ["Ga", 0.329, 0.6632, 0.6233], ["Ga", 0.3335, 0.1655, 0.6232], ["Ga", 0.4951, 0.4961, 0.6219], ["Ga", 0.6609, 0.8336, 0.6193], ["Ga", 0.4974, 0.9972, 0.6227], ["Ga", 0.6661, 0.3303, 0.6227], ["Ga", 0.8262, 0.6675, 0.6206], ["Ga", 0.8327, 0.1649, 0.6243], ["N", 0.1637, 0.6648, 0.6089], ["N", 0.3297, 0.997, 0.6093], ["N", 0.1676, 0.1683, 0.6091], ["N", 0.3285, 0.4973, 0.6084], ["N", 0.492, 0.8306, 0.6077], ["N", 0.4991, 0.3301, 0.6084], ["N", 0.659, 0.6641, 0.6075], ["N", 0.8331, 0.0013, 0.608], ["N", 0.6655, 0.1627, 0.609], ["N", 0.8301, 0.5002, 0.6087], ["N", 0.9974, 0.8325, 0.6077], ["N", 0.998, 0.3317, 0.6091], ["Ga", 0.1668, 0.6666, 0.5654], ["Ga", 0.333, 0.9997, 0.5656], ["Ga", 0.1675, 0.1676, 0.5654], ["Ga", 0.3324, 0.4998, 0.5653], ["Ga", 0.4983, 0.8329, 0.5648], ["Ga", 0.5, 0.3327, 0.5653], ["Ga", 0.6654, 0.6658, 0.5645], ["Ga", 0.8338, 0.0011, 0.5649], ["Ga", 0.6668, 0.166, 0.5656], ["Ga", 0.8329, 0.4997, 0.5652], ["Ga", 0.0002, 0.8334, 0.5648], ["Ga", 0.9997, 0.3327, 0.5656], ["N", 0.0, 0.5, 0.5512], ["N", 0.1667, 0.8333, 0.5512], ["N", 0.0, 0.0, 0.5512], ["N", 0.1667, 0.3333, 0.5512], ["N", 0.3333, 0.6667, 0.5512], ["N", 0.3333, 0.1667, 0.5512], ["N", 0.5, 0.5, 0.5512], ["N", 0.6667, 0.8333, 0.5512], ["N", 0.5, 0.0, 0.5512], ["N", 0.6667, 0.3333, 0.5512], ["N", 0.8333, 0.6667, 0.5512], ["N", 0.8333, 0.1667, 0.5512], ["Ga", 0.0, 0.5, 0.5077], ["Ga", 0.1667, 0.8333, 0.5077], ["Ga", 0.0, 0.0, 0.5077], ["Ga", 0.1667, 0.3333, 0.5077], ["Ga", 0.3333, 0.6667, 0.5077], ["Ga", 0.3333, 0.1667, 0.5077], ["Ga", 0.5, 0.5, 0.5077], ["Ga", 0.6667, 0.8333, 0.5077], ["Ga", 0.5, 0.0, 0.5077], ["Ga", 0.6667, 0.3333, 0.5077], ["Ga", 0.8333, 0.6667, 0.5077], ["Ga", 0.8333, 0.1667, 0.5077], ["N", 0.1667, 0.6667, 0.4935], ["N", 0.3333, 1.0, 0.4935], ["N", 0.1667, 0.1667, 0.4935], ["N", 0.3333, 0.5, 0.4935], ["N", 0.5, 0.8333, 0.4935], ["N", 0.5, 0.3333, 0.4935], ["N", 0.6667, 0.6667, 0.4935], ["N", 0.8333, 1.0, 0.4935], ["N", 0.6667, 0.1667, 0.4935], ["N", 0.8333, 0.5, 0.4935], ["N", 0.0, 0.8333, 0.4935], ["N", 1.0, 0.3333, 0.4935], ["Ga", 0.1667, 0.6667, 0.45], ["Ga", 0.3333, 1.0, 0.45], ["Ga", 0.1667, 0.1667, 0.45], ["Ga", 0.3333, 0.5, 0.45], ["Ga", 0.5, 0.8333, 0.45], ["Ga", 0.5, 0.3333, 0.45], ["Ga", 0.6667, 0.6667, 0.45], ["Ga", 0.8333, 1.0, 0.45], ["Ga", 0.6667, 0.1667, 0.45], ["Ga", 0.8333, 0.5, 0.45], ["Ga", 0.0, 0.8333, 0.45], ["Ga", 1.0, 0.3333, 0.45], ["N", 0.0, 0.5, 0.4358], ["N", 0.1667, 0.8333, 0.4358], ["N", 0.0, 0.0, 0.4358], ["N", 0.1667, 0.3333, 0.4358], ["N", 0.3333, 0.6667, 0.4358], ["N", 0.3333, 0.1667, 0.4358], ["N", 0.5, 0.5, 0.4358], ["N", 0.6667, 0.8333, 0.4358], ["N", 0.5, 0.0, 0.4358], ["N", 0.6667, 0.3333, 0.4358], ["N", 0.8333, 0.6667, 0.4358], ["N", 0.8333, 0.1667, 0.4358], ["Ga", 0.0, 0.5, 0.3924], ["Ga", 0.1667, 0.8333, 0.3924], ["Ga", 0.0, 0.0, 0.3924], ["Ga", 0.1667, 0.3333, 0.3924], ["Ga", 0.3333, 0.6667, 0.3924], ["Ga", 0.3333, 0.1667, 0.3924], ["Ga", 0.5, 0.5, 0.3924], ["Ga", 0.6667, 0.8333, 0.3924], ["Ga", 0.5, 0.0, 0.3924], ["Ga", 0.6667, 0.3333, 0.3924], ["Ga", 0.8333, 0.6667, 0.3924], ["Ga", 0.8333, 0.1667, 0.3924], ["N", 0.1667, 0.6667, 0.3782], ["N", 0.3333, 1.0, 0.3782], ["N", 0.1667, 0.1667, 0.3782], ["N", 0.3333, 0.5, 0.3782], ["N", 0.5, 0.8333, 0.3782], ["N", 0.5, 0.3333, 0.3782], ["N", 0.6667, 0.6667, 0.3782], ["N", 0.8333, 1.0, 0.3782], ["N", 0.6667, 0.1667, 0.3782], ["N", 0.8333, 0.5, 0.3782], ["N", 0.0, 0.8333, 0.3782], ["N", 1.0, 0.3333, 0.3782], ["H", 0.3333, 1.0, 0.3555], ["H", 0.1667, 0.1667, 0.3555], ["H", 0.3333, 0.5, 0.3555], ["H", 0.5, 0.8333, 0.3555], ["H", 0.6667, 0.6667, 0.3555], ["H", 0.6667, 0.1667, 0.3555], ["H", 0.8333, 0.5, 0.3555], ["H", 0.0, 0.8333, 0.3555], ["H", 1.0, 0.3333, 0.3555], ["Ga", 0.0, 0.4956, 0.0003], ["Ga", 0.1697, 0.8316, 0.0005], ["Ga", 0.0079, 0.0034, 0.0008], ["Ga", 0.1708, 0.3355, 0.0014], ["Ga", 0.3405, 0.6685, 0.0001], ["Ga", 0.3371, 0.1696, 0.9994], ["Ga", 0.5078, 0.5061, 0.9995], ["Ga", 0.6718, 0.8386, 0.9997], ["Ga", 0.5035, 0.006, 0.9981], ["Ga", 0.6702, 0.3362, 0.9996], ["Ga", 0.8408, 0.6746, 1.0], ["Ga", 0.8331, 0.1677, 0.0028], ["N", 0.1703, 0.6645, 0.0139], ["N", 0.3358, 0.0021, 0.0135], ["N", 0.1725, 0.1696, 0.0147], ["N", 0.3396, 0.5024, 0.0143], ["N", 0.5047, 0.8393, 0.0133], ["N", 0.5023, 0.3367, 0.0137], ["N", 0.6714, 0.6719, 0.0141], ["N", 0.8385, 0.001, 0.0146], ["N", 0.6662, 0.1699, 0.0152], ["N", 0.8367, 0.5042, 0.0136], ["N", 0.0063, 0.8359, 0.0151], ["N", 0.0035, 0.333, 0.0156], ["Ga", 0.1671, 0.6662, 0.0574], ["Ga", 0.334, 0.0005, 0.0571], ["Ga", 0.1677, 0.1668, 0.0578], ["Ga", 0.3345, 0.5004, 0.0576], ["Ga", 0.5008, 0.8347, 0.0571], ["Ga", 0.5003, 0.3338, 0.0572], ["Ga", 0.6672, 0.6673, 0.0575], ["Ga", 0.8339, 0.9996, 0.0578], ["Ga", 0.6658, 0.167, 0.0579], ["Ga", 0.8339, 0.5006, 0.0573], ["Ga", 0.0008, 0.8334, 0.0579], ["Ga", 0.0007, 0.3335, 0.0583], ["N", 0.0, 0.5, 0.0719], ["N", 0.1667, 0.8333, 0.0719], ["N", 0.0, 0.0, 0.0719], ["N", 0.1667, 0.3333, 0.0719], ["N", 0.3333, 0.6667, 0.0719], ["N", 0.3333, 0.1667, 0.0719], ["N", 0.5, 0.5, 0.0719], ["N", 0.6667, 0.8333, 0.0719], ["N", 0.5, 0.0, 0.0719], ["N", 0.6667, 0.3333, 0.0719], ["N", 0.8333, 0.6667, 0.0719], ["N", 0.8333, 0.1667, 0.0719], ["Ga", 0.0, 0.5, 0.1153], ["Ga", 0.1667, 0.8333, 0.1153], ["Ga", 0.0, 0.0, 0.1153], ["Ga", 0.1667, 0.3333, 0.1153], ["Ga", 0.3333, 0.6667, 0.1153], ["Ga", 0.3333, 0.1667, 0.1153], ["Ga", 0.5, 0.5, 0.1153], ["Ga", 0.6667, 0.8333, 0.1153], ["Ga", 0.5, 0.0, 0.1153], ["Ga", 0.6667, 0.3333, 0.1153], ["Ga", 0.8333, 0.6667, 0.1153], ["Ga", 0.8333, 0.1667, 0.1153], ["N", 0.1667, 0.6667, 0.1296], ["N", 0.3333, 1.0, 0.1296], ["N", 0.1667, 0.1667, 0.1296], ["N", 0.3333, 0.5, 0.1296], ["N", 0.5, 0.8333, 0.1296], ["N", 0.5, 0.3333, 0.1296], ["N", 0.6667, 0.6667, 0.1296], ["N", 0.8333, 1.0, 0.1296], ["N", 0.6667, 0.1667, 0.1296], ["N", 0.8333, 0.5, 0.1296], ["N", 0.0, 0.8333, 0.1296], ["N", 1.0, 0.3333, 0.1296], ["Ga", 0.1667, 0.6667, 0.173], ["Ga", 0.3333, 1.0, 0.173], ["Ga", 0.1667, 0.1667, 0.173], ["Ga", 0.3333, 0.5, 0.173], ["Ga", 0.5, 0.8333, 0.173], ["Ga", 0.5, 0.3333, 0.173], ["Ga", 0.6667, 0.6667, 0.173], ["Ga", 0.8333, 1.0, 0.173], ["Ga", 0.6667, 0.1667, 0.173], ["Ga", 0.8333, 0.5, 0.173], ["Ga", 0.0, 0.8333, 0.173], ["Ga", 1.0, 0.3333, 0.173], ["N", 0.0, 0.5, 0.1872], ["N", 0.1667, 0.8333, 0.1872], ["N", 0.0, 0.0, 0.1872], ["N", 0.1667, 0.3333, 0.1872], ["N", 0.3333, 0.6667, 0.1872], ["N", 0.3333, 0.1667, 0.1872], ["N", 0.5, 0.5, 0.1872], ["N", 0.6667, 0.8333, 0.1872], ["N", 0.5, 0.0, 0.1872], ["N", 0.6667, 0.3333, 0.1872], ["N", 0.8333, 0.6667, 0.1872], ["N", 0.8333, 0.1667, 0.1872], ["Ga", 0.0, 0.5, 0.2307], ["Ga", 0.1667, 0.8333, 0.2307], ["Ga", 0.0, 0.0, 0.2307], ["Ga", 0.1667, 0.3333, 0.2307], ["Ga", 0.3333, 0.6667, 0.2307], ["Ga", 0.3333, 0.1667, 0.2307], ["Ga", 0.5, 0.5, 0.2307], ["Ga", 0.6667, 0.8333, 0.2307], ["Ga", 0.5, 0.0, 0.2307], ["Ga", 0.6667, 0.3333, 0.2307], ["Ga", 0.8333, 0.6667, 0.2307], ["Ga", 0.8333, 0.1667, 0.2307], ["N", 0.1667, 0.6667, 0.2449], ["N", 0.3333, 1.0, 0.2449], ["N", 0.1667, 0.1667, 0.2449], ["N", 0.3333, 0.5, 0.2449], ["N", 0.5, 0.8333, 0.2449], ["N", 0.5, 0.3333, 0.2449], ["N", 0.6667, 0.6667, 0.2449], ["N", 0.8333, 1.0, 0.2449], ["N", 0.6667, 0.1667, 0.2449], ["N", 0.8333, 0.5, 0.2449], ["N", 0.0, 0.8333, 0.2449], ["N", 1.0, 0.3333, 0.2449], ["H", 0.3333, 1.0, 0.2676], ["H", 0.1667, 0.1667, 0.2676], ["H", 0.3333, 0.5, 0.2676], ["H", 0.5, 0.8333, 0.2676], ["H", 0.6667, 0.6667, 0.2676], ["H", 0.6667, 0.1667, 0.2676], ["H", 0.8333, 0.5, 0.2676], ["H", 0.0, 0.8333, 0.2676], ["H", 1.0, 0.3333, 0.2676], ["O", 0.6814, 0.0372, 0.7924], ["Sc", 0.3545, 0.6719, 0.8161], ["Lu", 0.3452, 0.3546, 0.9345], ["Lu", 0.9942, 0.2904, 0.9371], ["Lu", 0.1628, 0.1564, 0.6885], ["Lu", 0.53, 0.0691, 0.8164], ["O", 0.6782, 0.8512, 0.9576], ["Lu", 0.826, 0.1116, 0.7536], ["O", 0.0032, 0.4743, 0.9599], ["O", 0.5207, 0.8462, 0.9071], ["O", 0.8692, 0.9138, 0.8443], ["Lu", 0.3131, 0.9628, 0.6906], ["Sc", 0.5137, 0.6911, 0.932], ["O", 0.3554, 0.056, 0.9021], ["O", 0.0006, 0.2349, 0.7815], ["O", 0.1577, 0.3291, 0.6661], ["O", 0.7059, 0.5462, 0.8484], ["O", 0.8434, 0.7024, 0.9594], ["O", 0.8187, 0.6874, 0.6614], ["O", 0.1752, 0.3315, 0.9603], ["Lu", 0.4905, 0.8971, 0.7578], ["O", 0.5218, 0.5243, 0.9575], ["O", 0.5844, 0.7644, 0.7717], ["O", 0.3886, 0.5306, 0.9034], ["O", 0.1691, 0.4516, 0.724], ["O", 0.8414, 0.1798, 0.6655], ["O", 0.3364, 0.6528, 0.6641], ["O", 0.996, 0.701, 0.8413], ["O", 0.0428, 0.2372, 0.8447], ["O", 0.6643, 0.3151, 0.6633], ["Lu", 0.666, 0.155, 0.6915], ["O", 0.8632, 0.81, 0.7252], ["O", 0.6529, 0.9865, 0.7214], ["Lu", 0.7136, 0.5286, 0.9327], ["O", 0.1942, 0.7472, 0.8973], ["O", 0.9889, 0.4978, 0.6634], ["Lu", 0.7046, 0.8643, 0.8102], ["O", 0.3279, 0.1518, 0.6647], ["O", 0.0005, 0.0031, 0.6624], ["O", 0.0263, 0.9985, 0.9601], ["O", 0.8506, 0.5388, 0.8965], ["O", 0.4242, 0.8792, 0.8381], ["O", 0.3359, 0.3201, 0.7213], ["Lu", 0.9952, 0.3509, 0.6917], ["Lu", 0.541, 0.5668, 0.8666], ["Lu", 0.6688, 0.6579, 0.7455], ["O", 0.3693, 0.3895, 0.8496], ["O", 0.1692, 0.0666, 0.8463], ["Sc", 0.8567, 0.8715, 0.9366], ["O", 0.1998, 0.2275, 0.8996], ["O", 0.891, 0.9508, 0.7802], ["O", 0.45, 0.065, 0.775], ["O", 0.9672, 0.4966, 0.7819], ["O", 0.7022, 0.4967, 0.717], ["O", 0.3449, 0.8194, 0.7205], ["Lu", 0.028, 0.3864, 0.8136], ["O", 0.0033, 0.6013, 0.7262], ["O", 0.4925, 0.9877, 0.6647], ["Lu", 0.1719, 0.6416, 0.9383], ["O", 0.8277, 0.2841, 0.7267], ["Sc", 0.7007, 0.3483, 0.8739], ["Lu", 0.6789, 0.0298, 0.9305], ["O", 0.4721, 0.4666, 0.6618], ["Lu", 0.8177, 0.8541, 0.6825], ["Lu", 0.3916, 0.8966, 0.8835], ["Lu", 0.2112, 0.4046, 0.873], ["Lu", 0.0067, 0.0691, 0.8781], ["Lu", 0.0541, 0.0918, 0.8127], ["O", 0.8199, 0.1686, 0.963], ["O", 0.658, 0.348, 0.9591], ["Lu", 0.5003, 0.8154, 0.6897], ["O", 0.2295, 0.4847, 0.7847], ["O", 0.083, 0.4491, 0.9033], ["Lu", 0.18, 0.9756, 0.9332], ["O", 0.3528, 0.6651, 0.9589], ["O", 0.5344, 0.3593, 0.9031], ["Sc", 0.8259, 0.4686, 0.7459], ["O", 0.8662, 0.3977, 0.8428], ["O", 0.3407, 0.173, 0.9568], ["O", 0.5337, 0.6986, 0.8339], ["O", 0.1432, 0.8162, 0.6642], ["Lu", 0.3564, 0.2044, 0.8672], ["O", 0.8803, 0.0693, 0.9136], ["O", 0.1902, 0.0117, 0.7214], ["Lu", 0.9634, 0.6511, 0.6845], ["Lu", 0.0392, 0.5763, 0.8721], ["Sc", 0.179, 0.3233, 0.7567], ["Lu", 0.3437, 0.4992, 0.6919], ["Lu", 0.8709, 0.7389, 0.8707], ["O", 0.189, 0.1468, 0.7738], ["Lu", 0.8434, 0.5479, 0.8147], ["O", 0.6971, 0.6974, 0.9055], ["O", 0.1875, 0.5491, 0.8429], ["O", 0.514, 0.033, 0.9574], ["Sc", 0.521, 0.1898, 0.9326], ["O", 0.6642, 0.1888, 0.903], ["O", 0.1727, 0.8165, 0.9595], ["Lu", 0.5344, 0.3557, 0.69], ["O", 0.745, 0.5546, 0.7748], ["O", 0.3135, 0.7602, 0.7825], ["O", 0.6591, 0.8536, 0.6594], ["O", 0.5408, 0.2183, 0.8461], ["Lu", 0.3617, 0.1568, 0.7493], ["O", 0.9997, 0.8952, 0.9034], ["O", 0.0061, 0.1312, 0.7247], ["Lu", 0.1664, 0.6096, 0.7539], ["O", 0.4895, 0.1599, 0.7131], ["O", 0.5322, 0.6602, 0.7114], ["Sc", 0.0175, 0.9755, 0.7463]]}, "structure_after_r2scan": {"lattice_angstrom": [[9.567, 5.524, 0.0], [-9.567, 5.524, 0.0], [0.0, 0.0, 45.031]], "sites_fractional": [["Ga", 0.9952, 0.5004, 0.6227], ["Ga", 0.1594, 0.8278, 0.624], ["Ga", 0.0009, 0.9993, 0.6209], ["Ga", 0.1643, 0.3323, 0.6241], ["Ga", 0.3294, 0.6609, 0.6234], ["Ga", 0.3339, 0.1639, 0.6239], ["Ga", 0.4952, 0.4937, 0.6221], ["Ga", 0.6638, 0.8337, 0.6202], ["Ga", 0.4981, 0.9957, 0.6228], ["Ga", 0.6668, 0.3289, 0.6225], ["Ga", 0.8263, 0.6707, 0.6221], ["Ga", 0.8353, 0.1659, 0.6248], ["N", 0.1647, 0.6649, 0.6093], ["N", 0.3296, 0.9952, 0.6098], ["N", 0.1691, 0.1687, 0.6093], ["N", 0.3289, 0.4954, 0.6086], ["N", 0.4937, 0.829, 0.6082], ["N", 0.4993, 0.3281, 0.6085], ["N", 0.6584, 0.6634, 0.6079], ["N", 0.8348, 0.0017, 0.6081], ["N", 0.6669, 0.1612, 0.609], ["N", 0.8289, 0.5019, 0.609], ["N", 0.9982, 0.8318, 0.6079], ["N", 0.9992, 0.3339, 0.6095], ["Ga", 0.1668, 0.6668, 0.5658], ["Ga", 0.3327, 0.9993, 0.566], ["Ga", 0.1678, 0.1679, 0.5657], ["Ga", 0.3325, 0.4994, 0.5655], ["Ga", 0.4985, 0.8327, 0.5652], ["Ga", 0.4999, 0.3323, 0.5655], ["Ga", 0.6655, 0.6659, 0.5649], ["Ga", 0.8339, 0.0013, 0.5651], ["Ga", 0.667, 0.1657, 0.5657], ["Ga", 0.8327, 0.5004, 0.5656], ["Ga", 0.0002, 0.833, 0.565], ["Ga", 0.0001, 0.3332, 0.5659], ["N", 0.0, 0.5, 0.5512], ["N", 0.1667, 0.8333, 0.5512], ["N", 0.0, 0.0, 0.5512], ["N", 0.1667, 0.3333, 0.5512], ["N", 0.3333, 0.6667, 0.5512], ["N", 0.3333, 0.1667, 0.5512], ["N", 0.5, 0.5, 0.5512], ["N", 0.6667, 0.8333, 0.5512], ["N", 0.5, 0.0, 0.5512], ["N", 0.6667, 0.3333, 0.5512], ["N", 0.8333, 0.6667, 0.5512], ["N", 0.8333, 0.1667, 0.5512], ["Ga", 0.0, 0.5, 0.5077], ["Ga", 0.1667, 0.8333, 0.5077], ["Ga", 0.0, 0.0, 0.5077], ["Ga", 0.1667, 0.3333, 0.5077], ["Ga", 0.3333, 0.6667, 0.5077], ["Ga", 0.3333, 0.1667, 0.5077], ["Ga", 0.5, 0.5, 0.5077], ["Ga", 0.6667, 0.8333, 0.5077], ["Ga", 0.5, 0.0, 0.5077], ["Ga", 0.6667, 0.3333, 0.5077], ["Ga", 0.8333, 0.6667, 0.5077], ["Ga", 0.8333, 0.1667, 0.5077], ["N", 0.1667, 0.6667, 0.4935], ["N", 0.3333, 1.0, 0.4935], ["N", 0.1667, 0.1667, 0.4935], ["N", 0.3333, 0.5, 0.4935], ["N", 0.5, 0.8333, 0.4935], ["N", 0.5, 0.3333, 0.4935], ["N", 0.6667, 0.6667, 0.4935], ["N", 0.8333, 1.0, 0.4935], ["N", 0.6667, 0.1667, 0.4935], ["N", 0.8333, 0.5, 0.4935], ["N", 0.0, 0.8333, 0.4935], ["N", 1.0, 0.3333, 0.4935], ["Ga", 0.1667, 0.6667, 0.45], ["Ga", 0.3333, 1.0, 0.45], ["Ga", 0.1667, 0.1667, 0.45], ["Ga", 0.3333, 0.5, 0.45], ["Ga", 0.5, 0.8333, 0.45], ["Ga", 0.5, 0.3333, 0.45], ["Ga", 0.6667, 0.6667, 0.45], ["Ga", 0.8333, 1.0, 0.45], ["Ga", 0.6667, 0.1667, 0.45], ["Ga", 0.8333, 0.5, 0.45], ["Ga", 0.0, 0.8333, 0.45], ["Ga", 1.0, 0.3333, 0.45], ["N", 0.0, 0.5, 0.4358], ["N", 0.1667, 0.8333, 0.4358], ["N", 0.0, 0.0, 0.4358], ["N", 0.1667, 0.3333, 0.4358], ["N", 0.3333, 0.6667, 0.4358], ["N", 0.3333, 0.1667, 0.4358], ["N", 0.5, 0.5, 0.4358], ["N", 0.6667, 0.8333, 0.4358], ["N", 0.5, 0.0, 0.4358], ["N", 0.6667, 0.3333, 0.4358], ["N", 0.8333, 0.6667, 0.4358], ["N", 0.8333, 0.1667, 0.4358], ["Ga", 0.0, 0.5, 0.3924], ["Ga", 0.1667, 0.8333, 0.3924], ["Ga", 0.0, 0.0, 0.3924], ["Ga", 0.1667, 0.3333, 0.3924], ["Ga", 0.3333, 0.6667, 0.3924], ["Ga", 0.3333, 0.1667, 0.3924], ["Ga", 0.5, 0.5, 0.3924], ["Ga", 0.6667, 0.8333, 0.3924], ["Ga", 0.5, 0.0, 0.3924], ["Ga", 0.6667, 0.3333, 0.3924], ["Ga", 0.8333, 0.6667, 0.3924], ["Ga", 0.8333, 0.1667, 0.3924], ["N", 0.1667, 0.6667, 0.3782], ["N", 0.3333, 1.0, 0.3782], ["N", 0.1667, 0.1667, 0.3782], ["N", 0.3333, 0.5, 0.3782], ["N", 0.5, 0.8333, 0.3782], ["N", 0.5, 0.3333, 0.3782], ["N", 0.6667, 0.6667, 0.3782], ["N", 0.8333, 1.0, 0.3782], ["N", 0.6667, 0.1667, 0.3782], ["N", 0.8333, 0.5, 0.3782], ["N", 0.0, 0.8333, 0.3782], ["N", 1.0, 0.3333, 0.3782], ["H", 0.3333, 1.0, 0.3555], ["H", 0.1667, 0.1667, 0.3555], ["H", 0.3333, 0.5, 0.3555], ["H", 0.5, 0.8333, 0.3555], ["H", 0.6667, 0.6667, 0.3555], ["H", 0.6667, 0.1667, 0.3555], ["H", 0.8333, 0.5, 0.3555], ["H", 0.0, 0.8333, 0.3555], ["H", 1.0, 0.3333, 0.3555], ["Ga", 0.9989, 0.4957, 0.0005], ["Ga", 0.1681, 0.8313, 0.0005], ["Ga", 0.006, 0.003, 0.0007], ["Ga", 0.1697, 0.3356, 0.0016], ["Ga", 0.3391, 0.6686, 0.0003], ["Ga", 0.3356, 0.1691, 0.9995], ["Ga", 0.506, 0.5058, 0.9994], ["Ga", 0.6699, 0.8383, 0.9997], ["Ga", 0.5023, 0.0062, 0.9985], ["Ga", 0.6687, 0.3362, 0.9996], ["Ga", 0.8387, 0.6741, 0.0], ["Ga", 0.8315, 0.1675, 0.0027], ["N", 0.1692, 0.6647, 0.014], ["N", 0.3343, 0.0017, 0.0135], ["N", 0.1711, 0.1692, 0.0146], ["N", 0.3385, 0.5026, 0.0144], ["N", 0.5036, 0.8394, 0.0134], ["N", 0.5009, 0.3366, 0.0137], ["N", 0.6697, 0.6717, 0.0141], ["N", 0.837, 0.0008, 0.0144], ["N", 0.6653, 0.1703, 0.0152], ["N", 0.8355, 0.5041, 0.0136], ["N", 0.0049, 0.8358, 0.015], ["N", 0.0021, 0.3326, 0.0155], ["Ga", 0.167, 0.6663, 0.0574], ["Ga", 0.3338, 0.0005, 0.0571], ["Ga", 0.1675, 0.1668, 0.0577], ["Ga", 0.3344, 0.5005, 0.0576], ["Ga", 0.5008, 0.8348, 0.0571], ["Ga", 0.4999, 0.3338, 0.0572], ["Ga", 0.6669, 0.6673, 0.0574], ["Ga", 0.8338, 0.9996, 0.0577], ["Ga", 0.6657, 0.1671, 0.0579], ["Ga", 0.8334, 0.5005, 0.0572], ["Ga", 0.0006, 0.8334, 0.0578], ["Ga", 0.0005, 0.3335, 0.0582], ["N", 0.0, 0.5, 0.0719], ["N", 0.1667, 0.8333, 0.0719], ["N", 0.0, 0.0, 0.0719], ["N", 0.1667, 0.3333, 0.0719], ["N", 0.3333, 0.6667, 0.0719], ["N", 0.3333, 0.1667, 0.0719], ["N", 0.5, 0.5, 0.0719], ["N", 0.6667, 0.8333, 0.0719], ["N", 0.5, 0.0, 0.0719], ["N", 0.6667, 0.3333, 0.0719], ["N", 0.8333, 0.6667, 0.0719], ["N", 0.8333, 0.1667, 0.0719], ["Ga", 0.0, 0.5, 0.1153], ["Ga", 0.1667, 0.8333, 0.1153], ["Ga", 0.0, 0.0, 0.1153], ["Ga", 0.1667, 0.3333, 0.1153], ["Ga", 0.3333, 0.6667, 0.1153], ["Ga", 0.3333, 0.1667, 0.1153], ["Ga", 0.5, 0.5, 0.1153], ["Ga", 0.6667, 0.8333, 0.1153], ["Ga", 0.5, 0.0, 0.1153], ["Ga", 0.6667, 0.3333, 0.1153], ["Ga", 0.8333, 0.6667, 0.1153], ["Ga", 0.8333, 0.1667, 0.1153], ["N", 0.1667, 0.6667, 0.1296], ["N", 0.3333, 1.0, 0.1296], ["N", 0.1667, 0.1667, 0.1296], ["N", 0.3333, 0.5, 0.1296], ["N", 0.5, 0.8333, 0.1296], ["N", 0.5, 0.3333, 0.1296], ["N", 0.6667, 0.6667, 0.1296], ["N", 0.8333, 1.0, 0.1296], ["N", 0.6667, 0.1667, 0.1296], ["N", 0.8333, 0.5, 0.1296], ["N", 0.0, 0.8333, 0.1296], ["N", 1.0, 0.3333, 0.1296], ["Ga", 0.1667, 0.6667, 0.173], ["Ga", 0.3333, 1.0, 0.173], ["Ga", 0.1667, 0.1667, 0.173], ["Ga", 0.3333, 0.5, 0.173], ["Ga", 0.5, 0.8333, 0.173], ["Ga", 0.5, 0.3333, 0.173], ["Ga", 0.6667, 0.6667, 0.173], ["Ga", 0.8333, 1.0, 0.173], ["Ga", 0.6667, 0.1667, 0.173], ["Ga", 0.8333, 0.5, 0.173], ["Ga", 0.0, 0.8333, 0.173], ["Ga", 1.0, 0.3333, 0.173], ["N", 0.0, 0.5, 0.1872], ["N", 0.1667, 0.8333, 0.1872], ["N", 0.0, 0.0, 0.1872], ["N", 0.1667, 0.3333, 0.1872], ["N", 0.3333, 0.6667, 0.1872], ["N", 0.3333, 0.1667, 0.1872], ["N", 0.5, 0.5, 0.1872], ["N", 0.6667, 0.8333, 0.1872], ["N", 0.5, 0.0, 0.1872], ["N", 0.6667, 0.3333, 0.1872], ["N", 0.8333, 0.6667, 0.1872], ["N", 0.8333, 0.1667, 0.1872], ["Ga", 0.0, 0.5, 0.2307], ["Ga", 0.1667, 0.8333, 0.2307], ["Ga", 0.0, 0.0, 0.2307], ["Ga", 0.1667, 0.3333, 0.2307], ["Ga", 0.3333, 0.6667, 0.2307], ["Ga", 0.3333, 0.1667, 0.2307], ["Ga", 0.5, 0.5, 0.2307], ["Ga", 0.6667, 0.8333, 0.2307], ["Ga", 0.5, 0.0, 0.2307], ["Ga", 0.6667, 0.3333, 0.2307], ["Ga", 0.8333, 0.6667, 0.2307], ["Ga", 0.8333, 0.1667, 0.2307], ["N", 0.1667, 0.6667, 0.2449], ["N", 0.3333, 1.0, 0.2449], ["N", 0.1667, 0.1667, 0.2449], ["N", 0.3333, 0.5, 0.2449], ["N", 0.5, 0.8333, 0.2449], ["N", 0.5, 0.3333, 0.2449], ["N", 0.6667, 0.6667, 0.2449], ["N", 0.8333, 1.0, 0.2449], ["N", 0.6667, 0.1667, 0.2449], ["N", 0.8333, 0.5, 0.2449], ["N", 0.0, 0.8333, 0.2449], ["N", 1.0, 0.3333, 0.2449], ["H", 0.3333, 1.0, 0.2676], ["H", 0.1667, 0.1667, 0.2676], ["H", 0.3333, 0.5, 0.2676], ["H", 0.5, 0.8333, 0.2676], ["H", 0.6667, 0.6667, 0.2676], ["H", 0.6667, 0.1667, 0.2676], ["H", 0.8333, 0.5, 0.2676], ["H", 0.0, 0.8333, 0.2676], ["H", 1.0, 0.3333, 0.2676], ["O", 0.6823, 0.0251, 0.7922], ["Sc", 0.3479, 0.6721, 0.8179], ["Lu", 0.3412, 0.3519, 0.9342], ["Lu", 0.9924, 0.2891, 0.9372], ["Lu", 0.1645, 0.1551, 0.6893], ["Lu", 0.5343, 0.0649, 0.8167], ["O", 0.6737, 0.8497, 0.9575], ["Lu", 0.8303, 0.0976, 0.7526], ["O", 0.0034, 0.4746, 0.9602], ["O", 0.5121, 0.8448, 0.9072], ["O", 0.8671, 0.9091, 0.8436], ["Lu", 0.3134, 0.956, 0.6906], ["Sc", 0.5084, 0.6897, 0.9318], ["O", 0.3511, 0.0565, 0.9025], ["O", 0.0041, 0.2293, 0.7802], ["O", 0.1571, 0.3285, 0.6671], ["O", 0.699, 0.5421, 0.8478], ["O", 0.8373, 0.6995, 0.9594], ["O", 0.8209, 0.7086, 0.6619], ["O", 0.1738, 0.3322, 0.9605], ["Lu", 0.4937, 0.8884, 0.7575], ["O", 0.517, 0.5225, 0.9574], ["O", 0.5936, 0.7563, 0.7697], ["O", 0.3826, 0.5279, 0.9033], ["O", 0.1709, 0.4381, 0.7253], ["O", 0.8503, 0.1868, 0.666], ["O", 0.3367, 0.644, 0.6642], ["O", 0.9878, 0.6933, 0.8401], ["O", 0.0371, 0.2304, 0.8442], ["O", 0.6603, 0.3029, 0.6628], ["Lu", 0.6688, 0.1457, 0.6912], ["O", 0.8809, 0.7889, 0.7235], ["O", 0.6585, 0.9734, 0.7204], ["Lu", 0.7087, 0.527, 0.9322], ["O", 0.186, 0.7457, 0.8969], ["O", 0.9794, 0.5064, 0.6633], ["Lu", 0.7031, 0.8518, 0.8092], ["O", 0.3281, 0.1471, 0.6655], ["O", 0.0084, 0.0096, 0.6618], ["O", 0.0207, 0.9962, 0.96], ["O", 0.8446, 0.5347, 0.896], ["O", 0.4164, 0.8759, 0.8381], ["O", 0.3427, 0.317, 0.7227], ["Lu", 0.999, 0.3697, 0.6919], ["Lu", 0.5358, 0.5635, 0.8667], ["Lu", 0.6769, 0.6482, 0.7433], ["O", 0.3647, 0.3859, 0.8497], ["O", 0.1654, 0.061, 0.8466], ["Sc", 0.8506, 0.8679, 0.9364], ["O", 0.1927, 0.2237, 0.8996], ["O", 0.8926, 0.9377, 0.7797], ["O", 0.4549, 0.0578, 0.7752], ["O", 0.9671, 0.4938, 0.7814], ["O", 0.7206, 0.4959, 0.7139], ["O", 0.3467, 0.8118, 0.7205], ["Lu", 0.023, 0.3785, 0.8134], ["O", 0.0042, 0.5678, 0.7233], ["O", 0.4921, 0.9807, 0.6648], ["Lu", 0.1696, 0.6407, 0.9381], ["O", 0.8272, 0.2707, 0.727], ["Sc", 0.6944, 0.3437, 0.8742], ["Lu", 0.6742, 0.0282, 0.9302], ["O", 0.4697, 0.4552, 0.6619], ["Lu", 0.8313, 0.8854, 0.686], ["Lu", 0.3838, 0.8966, 0.8836], ["Lu", 0.2051, 0.3998, 0.873], ["Lu", 0.9999, 0.0653, 0.8781], ["Lu", 0.0501, 0.0824, 0.8127], ["O", 0.8173, 0.1678, 0.9629], ["O", 0.6547, 0.3485, 0.9592], ["Lu", 0.5007, 0.8064, 0.6892], ["O", 0.2294, 0.4813, 0.7861], ["O", 0.079, 0.448, 0.9033], ["Lu", 0.1734, 0.9729, 0.9331], ["O", 0.3501, 0.6661, 0.9591], ["O", 0.5301, 0.3571, 0.9029], ["Sc", 0.8265, 0.4496, 0.7451], ["O", 0.858, 0.3891, 0.8419], ["O", 0.3365, 0.171, 0.957], ["O", 0.5281, 0.6967, 0.8341], ["O", 0.1383, 0.8145, 0.6653], ["Lu", 0.3522, 0.2005, 0.8669], ["O", 0.8741, 0.0658, 0.9134], ["O", 0.1978, 0.0071, 0.7223], ["Lu", 0.9464, 0.655, 0.6876], ["Lu", 0.0332, 0.5724, 0.8719], ["Sc", 0.1926, 0.3253, 0.7592], ["Lu", 0.346, 0.4917, 0.6925], ["Lu", 0.8668, 0.7356, 0.8699], ["O", 0.1899, 0.1393, 0.7739], ["Lu", 0.833, 0.5361, 0.8141], ["O", 0.6919, 0.6947, 0.9053], ["O", 0.1781, 0.542, 0.8429], ["O", 0.5128, 0.034, 0.9578], ["Sc", 0.5164, 0.1883, 0.9331], ["O", 0.6599, 0.187, 0.9034], ["O", 0.1688, 0.8153, 0.9595], ["Lu", 0.538, 0.3487, 0.69], ["O", 0.7297, 0.5266, 0.7731], ["O", 0.3163, 0.7552, 0.7822], ["O", 0.6687, 0.863, 0.6601], ["O", 0.5352, 0.2105, 0.8463], ["Lu", 0.3668, 0.1523, 0.7498], ["O", 0.993, 0.8909, 0.9031], ["O", 0.9828, 0.0835, 0.7219], ["Lu", 0.1686, 0.6013, 0.7537], ["O", 0.4967, 0.157, 0.7138], ["O", 0.536, 0.6525, 0.7108], ["Sc", 0.0226, 0.9579, 0.7467]]}, "definitions": "The barrier for holes is the channel's valence edge less the insulator's, and that for electrons is the insulator's conduction edge less the channel's. By our own rule, the glass's valence edge passes over one filled level for every 20 anions, which in oxides usually puts it 0.2 to 0.7 eV under the highest, and with nitrogen can put it further. Its conduction edge passes over up to as many empty levels that are spread over fewer than ten atoms.", "run_times": ["r²SCAN and HSE06 on the channel's crystal (4 atoms): 11 s on 16 vCPUs (Intel Xeon).", "melt, quench and vibrations of the glass with PET-MAD, 6 runs (100 atoms): 2,195 to 3,966 s each on 4 vCPUs (AMD EPYC).", "r²SCAN relaxation of the glass in the DFT code, 6 runs (100 atoms): 201 to 616 s each on 16 vCPUs (AMD EPYC, Intel Xeon).", "levels of the glass in the DFT code, once with HSE06 and twice with dielectric-dependent PBE0, 6 runs (100 atoms): 675 to 823 s each on 16 vCPUs (Intel Xeon).", "melt and quench of the insulator on the channel with PET-MAD, 10 runs (277 atoms): 797 to 1,746 s each on 16 vCPUs (AMD EPYC, Intel Xeon).", "r²SCAN relaxation of the stack in the DFT code, 10 runs (367 atoms): 353 to 829 s each on 16 vCPUs (AMD EPYC, Intel Xeon)."]}